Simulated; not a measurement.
{"series": "The ions of RuOₙ, in the gas", "what_changes": "the number of O ligands, n", "about": "These values are gathered from the members' own records, and the series may have further members that aren't given here. A pair of members is compared in the methods that have both. The methods disagree on it if two put it in opposite orders, each by more than any stated margin, and it's otherwise too close to tell if one is within that margin. Signs are counted likewise. A percentage is null where the mean size is within the margin. Agreement between methods doesn't show that they're right.", "quantities": [{"quantity": "the vertical ionisation energy, in eV", "methods_and_checks": ["Single points in PySCF, in a triple-zeta basis with diffuse functions (quadruple zeta for CCSD(T)), on ωB97X-D3(BJ) structures, with a shared spin–orbit shift and, unless the value is vertical, zero-point energy. A member may never have been made. The check that follows covers only the members that are marked as within it. On 24 measured vertical ionisation energies of transition metals' compounds (d⁰ and d¹⁰ halides and oxides, metallocenes and two carbonyls), ωB97M-V is off by a mean of 0.22 eV (2.3%), which passes the limit of 5% that was set beforehand, as do its trends."], "members": [{"member": "RuO", "note": "It's within the check.", "ωB97M-V": 8.41, "PBE0-D3(BJ)": 8.65, "r²SCAN-D4": 8.79, "B2GP-PLYP-D3(BJ)": 8.48, "CCSD(T)": 8.56}, {"member": "RuO2", "note": "It's within the check. ωB97M-V is 0.46 eV from CCSD(T) for this value, so the main value is unsure.", "ωB97M-V": 10.41, "PBE0-D3(BJ)": 10.18, "r²SCAN-D4": 9.78, "B2GP-PLYP-D3(BJ)": 9.78, "CCSD(T)": 9.96}, {"member": "RuO3", "note": "It's within the check. In the reference determinant of B2GP-PLYP-D3(BJ), RuO3⁺ at the neutral's structure is a mixture of spins (⟨S²⟩ is 0.99, against 0.75 for a pure doublet), which makes B2GP-PLYP-D3(BJ) less sure.", "ωB97M-V": 11.23, "PBE0-D3(BJ)": 11.04, "r²SCAN-D4": 10.76, "B2GP-PLYP-D3(BJ)": 11.15, "CCSD(T)": 10.91}, {"member": "RuO4", "note": "It's within the check. ωB97M-V's vertical ionisation energy is 0.39 eV (3%) above the measured value that our check had for this molecule. Either may be at fault. The double hybrid lies 1.49 eV outside the other functionals' range for this value. Either side may be wrong, as where one determinant describes a species badly. Its own record has more doubts.", "ωB97M-V": 12.54, "PBE0-D3(BJ)": 12.48, "r²SCAN-D4": 12.46, "B2GP-PLYP-D3(BJ)": 14.03, "CCSD(T)": 12.77}], "agreement": {"margin": 0.05, "all methods": {"on_each_member's_sign": {"agree": 4, "disagree": 0}, "on_each_pair's_order": {"agree": 6, "disagree": 0}}, "PBE0-D3(BJ) against ωB97M-V": {"on_each_member's_sign": {"agree": 4, "disagree": 0}, "on_each_pair's_order": {"agree": 6, "disagree": 0}, "mean_difference": -0.06, "mean_absolute_difference_as_percent_of_the_mean_size": 1.7, "mean_absolute_difference_in_changes_between_members_as_percent_of_their_mean_size": 11.7}, "r²SCAN-D4 against ωB97M-V": {"on_each_member's_sign": {"agree": 4, "disagree": 0}, "on_each_pair's_order": {"agree": 6, "disagree": 0}, "mean_difference": -0.2, "mean_absolute_difference_as_percent_of_the_mean_size": 3.7, "mean_absolute_difference_in_changes_between_members_as_percent_of_their_mean_size": 25.9}, "B2GP-PLYP-D3(BJ) against ωB97M-V": {"on_each_member's_sign": {"agree": 4, "disagree": 0}, "on_each_pair's_order": {"agree": 6, "disagree": 0}, "mean_difference": 0.212, "mean_absolute_difference_as_percent_of_the_mean_size": 5.3, "mean_absolute_difference_in_changes_between_members_as_percent_of_their_mean_size": 49.3}, "CCSD(T) against ωB97M-V": {"on_each_member's_sign": {"agree": 4, "disagree": 0}, "on_each_pair's_order": {"agree": 6, "disagree": 0}, "mean_difference": -0.0975, "mean_absolute_difference_as_percent_of_the_mean_size": 2.7, "mean_absolute_difference_in_changes_between_members_as_percent_of_their_mean_size": 19.0}}}, {"quantity": "the adiabatic ionisation energy, in eV", "methods_and_checks": ["Single points in PySCF, in a triple-zeta basis with diffuse functions (quadruple zeta for CCSD(T)), on ωB97X-D3(BJ) structures, with a shared spin–orbit shift and, unless the value is vertical, zero-point energy. A member may never have been made. Each ion has the lowest form that any start reached. Other isomers weren't searched for, and may lie lower. The check that follows covers only the members that are marked as within it. On 23 measured adiabatic ionisation energies of transition metals' compounds (small oxides, carbonyls, Cp compounds and three monofluorides), ωB97M-V is off by a mean of 0.22 eV (2.9%), which passes the limit of 5% that was set beforehand, as do its trends."], "members": [{"member": "RuO", "note": "The methods disagree on the spin of RuO⁺: the quartet is lower in PBE0-D3(BJ) and r²SCAN-D4, by up to 0.39 eV. The relaxed RuO⁺ is taken as the doublet in every method. In PBE0-D3(BJ) and r²SCAN-D4 the adiabatic ionisation energy is above the vertical one, by up to 0.38 eV in electronic energy, which a method's own lowest structures and states couldn't give. These are single points on ωB97X-D3(BJ)'s, so at least one of the two values is poor there. Its own record has more doubts.", "ωB97M-V": 8.33, "PBE0-D3(BJ)": 8.81, "r²SCAN-D4": 9.14, "B2GP-PLYP-D3(BJ)": 8.44, "CCSD(T)": 8.53}, {"member": "RuO2", "note": "In B2GP-PLYP-D3(BJ) the adiabatic ionisation energy is above the vertical one, by up to 0.32 eV in electronic energy, which a method's own lowest structures and states couldn't give. These are single points on ωB97X-D3(BJ)'s, so at least one of the two values is poor there.", "ωB97M-V": 10.07, "PBE0-D3(BJ)": 9.89, "r²SCAN-D4": 9.55, "B2GP-PLYP-D3(BJ)": 10.09, "CCSD(T)": 9.83}, {"member": "RuO3", "note": "The double hybrid lies 1.80 eV outside the other functionals' range for this value. Either side may be wrong, as where one determinant describes a species badly. In B2GP-PLYP-D3(BJ) the adiabatic ionisation energy is above the vertical one, by up to 1.77 eV in electronic energy, which a method's own lowest structures and states couldn't give. These are single points on ωB97X-D3(BJ)'s, so at least one of the two values is poor there. Its own record has more doubts.", "ωB97M-V": 11.12, "PBE0-D3(BJ)": 10.86, "r²SCAN-D4": 10.55, "B2GP-PLYP-D3(BJ)": 12.92, "CCSD(T)": 10.96}, {"member": "RuO4", "note": "The double hybrid lies 1.45 eV outside the other functionals' range for this value. Either side may be wrong, as where one determinant describes a species badly. In ωB97M-V, RuO4⁺ is a mixture of spins (⟨S²⟩ is 1.05, against 0.75 for a pure doublet), and no energy is corrected for that.", "ωB97M-V": 12.07, "PBE0-D3(BJ)": 12.06, "r²SCAN-D4": 12.08, "B2GP-PLYP-D3(BJ)": 13.53, "CCSD(T)": 12.39}], "agreement": {"margin": 0.05, "all methods": {"on_each_member's_sign": {"agree": 4, "disagree": 0}, "on_each_pair's_order": {"agree": 6, "disagree": 0}}, "PBE0-D3(BJ) against ωB97M-V": {"on_each_member's_sign": {"agree": 4, "disagree": 0}, "on_each_pair's_order": {"agree": 6, "disagree": 0}, "mean_difference": 0.0075, "mean_absolute_difference_as_percent_of_the_mean_size": 2.2, "mean_absolute_difference_in_changes_between_members_as_percent_of_their_mean_size": 19.5}, "r²SCAN-D4 against ωB97M-V": {"on_each_member's_sign": {"agree": 4, "disagree": 0}, "on_each_pair's_order": {"agree": 6, "disagree": 0}, "mean_difference": -0.0675, "mean_absolute_difference_as_percent_of_the_mean_size": 4.6, "mean_absolute_difference_in_changes_between_members_as_percent_of_their_mean_size": 38.1}, "B2GP-PLYP-D3(BJ) against ωB97M-V": {"on_each_member's_sign": {"agree": 4, "disagree": 0}, "on_each_pair's_order": {"agree": 6, "disagree": 0}, "mean_difference": 0.847, "mean_absolute_difference_as_percent_of_the_mean_size": 8.2, "mean_absolute_difference_in_changes_between_members_as_percent_of_their_mean_size": 54.5}, "CCSD(T) against ωB97M-V": {"on_each_member's_sign": {"agree": 4, "disagree": 0}, "on_each_pair's_order": {"agree": 6, "disagree": 0}, "mean_difference": 0.03, "mean_absolute_difference_as_percent_of_the_mean_size": 2.2, "mean_absolute_difference_in_changes_between_members_as_percent_of_their_mean_size": 16.6}}}, {"quantity": "the adiabatic electron affinity, in eV", "methods_and_checks": ["Single points in PySCF, in a triple-zeta basis with diffuse functions (quadruple zeta for CCSD(T)), on ωB97X-D3(BJ) structures, with a shared spin–orbit shift and, unless the value is vertical, zero-point energy. A member may never have been made. Each ion has the lowest form that any start reached. Other isomers weren't searched for, and may lie lower. The check that follows covers only the members that are marked as within it. On 36 measured adiabatic electron affinities of transition metals' compounds (mostly oxides and carbonyls, with only two halides), ωB97M-V is off by a mean of 0.20 eV (9.8%), which passes the limit of 12% that was set beforehand, as do its trends."], "members": [{"member": "RuO", "note": "In the reference determinant of B2GP-PLYP-D3(BJ), RuO⁻ is a mixture of spins (⟨S²⟩ is 4.10, against 3.75 for a pure quartet), which makes B2GP-PLYP-D3(BJ) less sure.", "ωB97M-V": 1.32, "PBE0-D3(BJ)": 1.18, "r²SCAN-D4": 1.26, "B2GP-PLYP-D3(BJ)": 1.18, "CCSD(T)": 1.45}, {"member": "RuO2", "ωB97M-V": 2.26, "PBE0-D3(BJ)": 2.28, "r²SCAN-D4": 2.37, "B2GP-PLYP-D3(BJ)": 2.12, "CCSD(T)": 2.27}, {"member": "RuO3", "note": "ωB97M-V is 0.38 eV from CCSD(T) for this value, so the main value is unsure. In B2GP-PLYP-D3(BJ) the adiabatic affinity is above the vertical detachment energy, by up to 0.11 eV in electronic energy, which a method's own lowest structures and states couldn't give. These are single points on ωB97X-D3(BJ)'s, so at least one of the two values is poor there. Its own record has more doubts.", "ωB97M-V": 3.18, "PBE0-D3(BJ)": 3.14, "r²SCAN-D4": 3.0, "B2GP-PLYP-D3(BJ)": 2.44, "CCSD(T)": 2.8}, {"member": "RuO4", "note": "ωB97M-V is 0.52 eV from CCSD(T) for this value, so the main value is unsure. In B2GP-PLYP-D3(BJ) and CCSD(T) the adiabatic affinity is above the vertical detachment energy, by up to 0.38 eV in electronic energy, which a method's own lowest structures and states couldn't give. These are single points on ωB97X-D3(BJ)'s, so at least one of the two values is poor there.", "ωB97M-V": 3.34, "PBE0-D3(BJ)": 3.14, "r²SCAN-D4": 2.83, "B2GP-PLYP-D3(BJ)": 2.46, "CCSD(T)": 2.82}], "agreement": {"margin": 0.05, "all methods": {"on_each_member's_sign": {"agree": 4, "disagree": 0}, "on_each_pair's_order": {"agree": 5, "disagree": 1}}, "PBE0-D3(BJ) against ωB97M-V": {"on_each_member's_sign": {"agree": 4, "disagree": 0}, "on_each_pair's_order": {"agree": 5, "disagree": 0, "too_close_to_tell": 1}, "mean_difference": -0.09, "mean_absolute_difference_as_percent_of_the_mean_size": 4.0, "mean_absolute_difference_in_changes_between_members_as_percent_of_their_mean_size": 10.9}, "r²SCAN-D4 against ωB97M-V": {"on_each_member's_sign": {"agree": 4, "disagree": 0}, "on_each_pair's_order": {"agree": 5, "disagree": 1}, "mean_difference": -0.16, "mean_absolute_difference_as_percent_of_the_mean_size": 8.5, "mean_absolute_difference_in_changes_between_members_as_percent_of_their_mean_size": 28.4}, "B2GP-PLYP-D3(BJ) against ωB97M-V": {"on_each_member's_sign": {"agree": 4, "disagree": 0}, "on_each_pair's_order": {"agree": 5, "disagree": 0, "too_close_to_tell": 1}, "mean_difference": -0.475, "mean_absolute_difference_as_percent_of_the_mean_size": 18.8, "mean_absolute_difference_in_changes_between_members_as_percent_of_their_mean_size": 40.4}, "CCSD(T) against ωB97M-V": {"on_each_member's_sign": {"agree": 4, "disagree": 0}, "on_each_pair's_order": {"agree": 5, "disagree": 0, "too_close_to_tell": 1}, "mean_difference": -0.19, "mean_absolute_difference_as_percent_of_the_mean_size": 10.3, "mean_absolute_difference_in_changes_between_members_as_percent_of_their_mean_size": 33.5}}}, {"quantity": "the peak of the total cross section for ionisation by electrons, in Å²", "methods_and_checks": ["The binary-encounter-Bethe (BEB) model, on PySCF's Hartree–Fock orbitals with its threshold moved to DFT's ionisation energy, or on G₀W₀'s levels from ωB97X-D3(BJ). Both have core potentials beyond Ne. On 1 measured peak cross section of a transition metal's compound, BEB on Hartree–Fock's levels is off by 0.30 Å² (2.0%), but that is too few to judge."], "members": [{"member": "RuO", "BEB on Hartree–Fock's levels": 6.89, "BEB on G₀W₀'s levels": 8.33}, {"member": "RuO2", "BEB on Hartree–Fock's levels": 7.18, "BEB on G₀W₀'s levels": 8.67}, {"member": "RuO3", "BEB on Hartree–Fock's levels": 7.37, "BEB on G₀W₀'s levels": 8.84}, {"member": "RuO4", "BEB on Hartree–Fock's levels": 8.55, "BEB on G₀W₀'s levels": 10.0}], "agreement": {"BEB on G₀W₀'s levels against BEB on Hartree–Fock's levels": {"on_each_member's_sign": {"agree": 4, "disagree": 0}, "on_each_pair's_order": {"agree": 6, "disagree": 0}, "mean_difference": 1.46, "mean_absolute_difference_as_percent_of_the_mean_size": 19.5, "mean_absolute_difference_in_changes_between_members_as_percent_of_their_mean_size": 3.3}}}, {"quantity": "the mean static electronic polarisability, in Å³", "methods_and_checks": ["ωB97M-V without its VV10 term, in PySCF, with all electrons in x2c-TZVPPall and diffuse functions. The polarisability is the electronic part alone, from the dipole in small static fields. The check that follows covers only the members that are marked as within it. On 16 measured polarisabilities (of hydrides, halides, three metallocenes and OsO4), ωB97M-V is off by a mean of 0.31 Å³ (3.6%), which passes the limit of 6% that was set beforehand, as do its trends."], "members": [{"member": "RuO", "ωB97M-V": 7.04}, {"member": "RuO2", "note": "It's within the check.", "ωB97M-V": 5.69}, {"member": "RuO3", "note": "It's within the check.", "ωB97M-V": 6.5}, {"member": "RuO4", "note": "It's within the check.", "ωB97M-V": 7.29}]}]}